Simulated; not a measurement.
{"formula": "Ti5TaSn2", "space_group": "P-4m2", "property": "orbital make-up of the electronic states", "method": {"name": "r²SCAN, with Löwdin's projections of the states", "program": "our DFT code", "known_error": "In our tests on 61 crystals, our DFT code and VASP agreed within 0.05 eV on a centre and 1 point on a share nine times in ten, but another choice of orbitals often changes a share by 10 to 60% of itself, and typically moves a centre by 0.1 eV, or by 0.3 for an early metal's d and 0.7 for a metal's p."}, "notes": ["Our DFT code projects the states on free atoms' orbitals, made orthogonal by Löwdin's method, and our own script averages over energy, so counts and shares are approximate.", "A shell's centre is the mean energy of the middle 80% of its filled states, over all its element's atoms, and its marks are the means around their 10% and 90% points. Its count includes its share of the bonds, so a formally empty shell has one too.", "Energies are from the Fermi level, and states are counted down to −17 eV. A shell may have gaps between its marks, so its centre is a mean and needn't be a level. Weight in a distant band can pull a mark far out, and the centre too.", "Densities of states are of both spins, and are converged to about 5%, except beside narrow peaks and in dips. Those at the Fermi level are averaged over about 0.1 eV, so beside a steep edge they take in its tail.", "The rest of the states lies in shells that aren't named, such as most elements' outer s, or in no orbital, as between the atoms. Most metals' empty p shells aren't projected on, so their neighbours' counts and shares take in part of that weight.", "These states are calculated without spin–orbit coupling, which would split Sn 5p and Ta 5d.", "The remaining notes are on the crystal's structure and ground state.", "r²SCAN can give a metal moments that are too large, or that the real one lacks, and can choose the wrong order."], "values": {"filled_shells": {"Ti 3d": {"electrons_per_atom": 2.9, "centre_eV": -1.31, "lower_mark_eV": -3.5, "upper_mark_eV": -0.2}, "Ta 5d": {"electrons_per_atom": 4.2, "centre_eV": -1.59, "lower_mark_eV": -4.1, "upper_mark_eV": -0.3}, "Sn 5s": {"electrons_per_atom": 1.3, "centre_eV": -8.33, "lower_mark_eV": -9.1, "upper_mark_eV": -5.9}, "Sn 5p": {"electrons_per_atom": 3.3, "centre_eV": -3.12, "lower_mark_eV": -4.8, "upper_mark_eV": -1.3}}, "states_at_the_fermi_level_per_eV_per_atom": 1.0, "mean_states_per_eV_per_atom_in_ranges_from_the_fermi_level": {"−1.5 to 0 eV": 1.14, "−0.3 to 0 eV": 1.17, "0 to 0.3 eV": 0.76, "0 to 1.5 eV": 0.86}, "shares_at_the_fermi_level_percent": {"Ti 3d": 73, "Ta 5d": 11, "Sn 5p": 5, "the rest": 10}, "states_at_the_fermi_level_per_eV_per_atom_of_its_element": {"Ti 3d": 1.17, "Ta 5d": 0.85, "Sn 5s": 0.015, "Sn 5p": 0.22}}, "structure": {"cell": {"a": 5.268, "c": 5.248}, "sites": [["Ti", "1a", 0, 0, 0], ["Ti", "4k", 0.2484, 0.5, 0.2605], ["Ta", "1d", 0, 0, 0.5], ["Sn", "2g", 0, 0.5, 0.7559]], "relaxed_in": "r²SCAN", "starting_structure": "a calculated one from the Open Quantum Materials Database"}, "ground_state": {"method": "r²SCAN", "program": "our DFT code", "energy_above_hull_meV_per_atom": 36, "magnetic_order": "ferromagnetic"}, "notes_on_the_results": {"notes": ["Within 1.5 eV of the Fermi level the density of states, per eV and atom and averaged over about 0.1 eV, is highest (1.34) at −1.45 eV. It stays above half of that from −1.73 to +0.23 eV, which reaches beyond those 1.5 eV. Within 1.5 eV of the Fermi level it is lowest (0.59) at +0.35 eV."]}, "run_times": {"this_property": ["Our DFT code, r²SCAN single point with density of states (8 atoms, 7×7×7 k-mesh, 13×13×13 k-mesh for the density of states, spin-polarised): 60 s on 16 vCPUs (AMD EPYC)."]}}